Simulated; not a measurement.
{"step": "Al(CH3)2ClF* → Al(CH3)2F* + Cl*", "face": "Al₃Ta(110)", "about": "Part of a network of reactions for the thermal atomic layer deposition of Al3Ta on itself. The slab was cut from the crystal at rev-vdW-DF2's lattice (a = 3.846, c = 8.550 Å), and is 8.1 Å thick, with its lowest 57% of atoms held and Al outermost. In rev-vdW-DF2 it had the lowest surface energy of 23 endings of 9 low-index faces that aren't polar, each in its smallest cell, at chemical potentials midway between those of the film's equilibria with its two neighbouring solids. In rev-vdW-DF2's tests of this slab with Cl, CO and an adatom, a finer k-mesh than the energies' moved an energy of adsorption by up to 0.01 eV (0.7%), a wider cell (where the site was the same) by 0.01 eV (0.6%), and more held layers by 0.04 eV (2.3%), where the percentages are of those energies' mean size.", "method": "Plane-wave PAW DFT in our DFT code. rev-vdW-DF2 made the structures and vibrations, from starts that learned potentials proposed, and r²SCAN+rVV10, optB88-vdW and RPBE are single points on those structures. optB88-vdW is close kin to rev-vdW-DF2, so their agreement shows little, and RPBE has no dispersion, so it binds large fragments too weakly. A star marks what is adsorbed. Each fragment is alone in its cell on a clean face, where a film that grows is crowded and rough. Energies are electronic, with no zero-point energy unless they say so. The slab is Al66Ta18, with its lowest 48 atoms held, in a cell of 1.40 nm² by 27.5 Å, with a dipole correction. Its k-mesh is 2×2 shifted for structures and 3×3 for energies, which are extrapolated from a Gaussian smearing of 0.2 eV. Each energy had a search for lower electronic states. rev-vdW-DF2's also tested for a magnet, and the other methods have spin only where it found one. Wavenumbers are with the slab held still, so by the reduced mass the stretch of a bond to one of its atoms is too low, by up to about half where that atom is much the lighter. Reactants and products are each at their lowest found, and apart, from runs that aren't among those timed here. Atoms count as bonded within 1.22 times the sum of their covalent radii plus 0.1 Å, and hollows of different stacking aren't told apart.", "search": "The learned potential PET-MAD began 18 scans and 40 guesses with the bonds half made, and refined the lowest, which it also tried at 24 other places. Another learned potential climbed from 32 copies of the lowest tops. DFT tried 4 of the lowest paths, and a lower one may exist. Moves between sites and conformers are taken to be faster than the step. One calculator jumped between all these structures, which is the likely cause of any warning on its trajectory's energy.", "known_errors": ["Against 15 barriers of small molecules on Ru, Rh, Ir and NiAl, derived from measurements (three are those of functionals that match molecular beams, one of them RPBE), the mean absolute error was 0.41 eV (46% of the mean size) in rev-vdW-DF2, 0.50 (55%) in r²SCAN+rVV10, 0.35 (39%) in optB88-vdW and 0.16 (18%) in RPBE. On average rev-vdW-DF2 put the 7 from the gas 0.56 eV (77%) too low, the 5 splittings on the surface 0.29 eV (31%) too low and the 3 recombinations 0.28 eV (22%) too high. In rev-vdW-DF2, 29 differences between them of over 0.2 eV (0.87 on average) were 58% off, and 86% had the right sign. So rev-vdW-DF2 missed our pass mark (0.2 eV and 25%, with differences under 50% off and 85% right in sign). RPBE met it. Trends between faces are barely tested. No measured case had a halogen, a precursor or a large ligand, or was on Mo or a silicide.", "In all 26 whole reactions that were checked against tabulated enthalpies (of metal halides, carbonyls and RuO₄), all four methods put the way from the gaseous precursor to the film too far uphill, by a mean 1.6 to 1.9 eV a molecule (47% to 57% of the mean size). Their spread doesn't show this error, and how it's shared among the steps is unknown.", "A random 162 steps were searched again on PET-MAD alone, about three times as hard and from another seed. In rev-vdW-DF2 its top was over 0.1 eV lower (about 14% of a typical barrier) in 24, and that much higher in 11. Only 10 of the lower ones were converged saddles that lead to the products, and those were at most 0.5 eV lower.", "As a test of the program alone, VASP made r²SCAN+rVV10 single points on the same structures for 1099 steps of smaller fragments without spin. Its barriers differed from our DFT code's by a mean 0.004 eV (0.6% of their mean size), and by at most 0.03."], "outcome": "The top is a saddle that was converged on DFT's forces, with a negative curvature along its mode. DFT relaxations from its two sides gave the structures before and after it. Those could stop at 0.05 eV/Å, so either may be a shelf and no true minimum.", "top_above_the_reactants_eV": {"rev-vdW-DF2": 0.64, "r²SCAN+rVV10": 0.74, "optB88-vdW": 0.67, "RPBE": 0.73, "range": "0.10 eV, 14% of their mean size (0.10 eV without RPBE)"}, "reaction_energy_eV": {"rev-vdW-DF2": 0.02, "r²SCAN+rVV10": -0.08, "optB88-vdW": 0.15, "RPBE": 0.24, "range": "0.32 eV, 261% of their mean size (0.23 eV without RPBE)", "signs": "differ"}, "rates": {"about": "By transition-state theory, at kT/h over the highest in free energy of the top and the two sides, with no tunnelling, diffusion or count of equivalent paths. Where two fragments meet, a constant is per site, and is to be multiplied by both coverages. The adsorbate's atoms vibrate harmonically on a rigid slab, with imaginary modes and those under 50 cm⁻¹ raised to that, which understates the entropy of what is loosely bound.", "°C": [200, 300, 400], "forward": {"rev-vdW-DF2_zero_point_change_to_the_top_eV": -0.02, "rev-vdW-DF2_prefactor_over_the_top_at_300_°C_per_s": "5.8e+12", "log10_rate_constant_per_s": {"rev-vdW-DF2": [6.1, 7.3, 8.1], "r²SCAN+rVV10": [5.1, 6.5, 7.4], "optB88-vdW": [5.8, 7.1, 7.9], "RPBE": [5.1, 6.5, 7.4], "range": [1.0, 0.8, 0.7], "range_without_RPBE": [1.0, 0.8, 0.7]}}, "backward": {"rev-vdW-DF2_zero_point_change_to_the_top_eV": -0.01, "rev-vdW-DF2_prefactor_over_the_top_at_300_°C_per_s": "6.9e+13", "log10_rate_constant_per_s": {"rev-vdW-DF2": [7.3, 8.4, 9.3], "r²SCAN+rVV10": [5.2, 6.8, 7.8], "optB88-vdW": [8.4, 9.4, 10.1], "RPBE": [8.7, 9.6, 10.3], "range": [3.5, 2.8, 2.5], "range_without_RPBE": [3.2, 2.6, 2.3]}}}, "in_rev-vdW-DF2": {"apart": {"Al(CH3)2ClF*": "Cl to 1 Al; F to 1 Al", "Al(CH3)2F*": "Al to 2 Al and 1 Ta; C to 1 Al; F to 1 Al", "Cl*": "Cl to 2 Al"}, "along_the_path": {"before": {"eV_against_the_top_on_the_structures_mesh": -0.62, "parting_Al1–Cl10_Å": 2.32, "bonded": "Cl to 1 Al; F to 1 Al"}, "top": {"eV_against_the_top_on_the_structures_mesh": 0.0, "parting_Al1–Cl10_Å": 2.77, "bonded": "Cl to 1 Al; F to 1 Al"}, "after": {"eV_against_the_top_on_the_structures_mesh": -0.09, "parting_Al1–Cl10_Å": 3.88, "bonded": "Al to 2 Al; Cl to 1 Al; F to 1 Al"}}, "at_the_top": {"bonds_to_the_slab_Å": {"Cl10–Al(s)": [2.38], "F11–Al(s)": [1.87]}, "own_bonds_Å": {"Al1–C2": 1.95, "Al1–C6": 1.95, "Al1–Cl10": 2.77, "Al1–F11": 1.83}, "bader_charge_e": -1.02, "bader_charges_e": {"Al1": 2.25, "C2": -0.72, "C6": -0.72, "Cl10": -0.85, "F11": -0.98}, "work_function_eV": {"clean": 4.01, "with_it": 4.19}, "largest_move_of_a_slab_atom_Å": 0.16, "wavenumbers_cm-1": "65i 40 56 60 69 97 100 103 119 135 150 198 205 322 459 550 594 645 692 706 710 1175 1181 1389 1395 1396 1403 2919 2931 2988 3002 3018 3021", "structure_Å": "Al1 0.00 0.00 2.95; C2 -0.28 1.86 3.48; H3 0.62 2.26 3.98; H4 -0.48 2.49 2.60; H5 -1.14 1.96 4.16; C6 -0.03 -1.73 3.84; H7 0.93 -1.93 4.33; H8 -0.83 -1.79 4.59; H9 -0.20 -2.54 3.10; Cl10 -2.67 -0.28 2.26; F11 1.58 0.04 2.02; Al(s) -3.69 0.06 0.13; Al(s) 1.75 0.08 0.16"}}, "run_times": ["a search for a fragment's poses with the learned potential PET-MAD (95 atoms): 758 s on 16 vCPUs (Intel Xeon).", "a search for a step's saddles with the learned potential PET-MAD (95 atoms): 1,855 s on 16 vCPUs (AMD EPYC).", "rev-vdW-DF2 search for a saddle and its ends in our DFT code, with the learned potential PET-MAD choosing the steps, 2 runs (95 atoms): 494 to 1,188 s each on 16 vCPUs (AMD EPYC, Intel Xeon).", "rev-vdW-DF2 relaxation of a slab in our DFT code (84 atoms): 35 s on 16 vCPUs (AMD EPYC).", "rev-vdW-DF2 single point on a slab in our DFT code, with a search for lower electronic states, 3 runs (84 to 95 atoms): 17 to 945 s each on 16 vCPUs (AMD EPYC, Intel Xeon).", "r²SCAN+rVV10 single point on a slab in our DFT code, with a search for lower electronic states, 2 runs (84 to 95 atoms): 101 to 144 s each on 16 vCPUs (AMD EPYC).", "optB88-vdW single point on a slab in our DFT code, with a search for lower electronic states, 2 runs (84 to 95 atoms): 38 to 85 s each on 16 vCPUs (AMD EPYC).", "RPBE single point on a slab in our DFT code, with a search for lower electronic states, 2 runs (84 to 95 atoms): 40 to 43 s each on 16 vCPUs (AMD EPYC).", "searches for saddles and their ends with a learned potential, and not DFT (95 atoms): 23 s on one shared H100.", "rev-vdW-DF2 force constants of an adsorbate by finite differences in our DFT code, 2 runs (95 atoms): 649 to 651 s each on 16 vCPUs (AMD EPYC)."]}